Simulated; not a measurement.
{"formula": "Sn3N4", "space_group": "Fd-3m", "property": "an insulator's gap by GW with its levels iterated, and r²SCAN's screening held", "method": {"name": "evGW₀, starting from the crystal as relaxed in r²SCAN", "program": "VASP 6.6.1; our DFT code", "as_run": ["evGW₀, by VASP on top of our DFT code's G₀W₀, on the structure that r²SCAN relaxed in our DFT code, without spin–orbit coupling or phonons. The levels in G are iterated, while the orbitals and the screening stay r²SCAN's."], "by_quantity": ["band gap, least direct gap: evGW₀"], "in_general": "The quasiparticle levels are put back into the Green's function until they reproduce themselves, while the orbitals and the screening stay r²SCAN's. That suits s and p semiconductors, and fails where r²SCAN's bands are poor. Spin–orbit coupling and phonons are left out. On nine simple solids it missed measured gaps, with phonons' effect removed, by 0.1 eV on average and 0.4 at worst. Our DFT code calculates the first step and VASP the further cycles. Our own scripts extrapolate the first step in plane waves and k-points, add the cycles' change, and interpolate onto denser bands."}, "notes": ["evGW₀, by VASP on top of our DFT code's G₀W₀, on the structure that r²SCAN relaxed in our DFT code, without spin–orbit coupling or phonons. The levels in G are iterated, while the orbitals and the screening stay r²SCAN's."], "values": {"band_gap_by_evGW₀_in_eV": 1.66, "least_direct_gap_by_evGW₀_in_eV": 1.66}, "structure": {"origin_choice": 2, "cell": {"a": 9.037}, "sites": [["Sn", "8a", 0.125, 0.125, 0.125], ["Sn", "16d", 0.5, 0.5, 0.5], ["N", "32e", 0.259, 0.259, 0.259]], "relaxed_in": "r²SCAN", "starting_structure": "a calculated one from the Materials Project"}, "notes_on_the_results": {"notes": ["Band gap by evGW₀: 1.66 eV, direct, at Γ. Other k-points, in another valley or along a flat band, lie so near an edge in energy that whether the gap is direct is too close to tell. Taken at face value, the valence band is 0.02 eV lower at L than at Γ.", "Between the two edge states r²SCAN gives a gap of 0.92 eV, one step of GW from it gives 1.58 and evGW₀ gives 1.66.", "One step keeps only the share Z of the correction, 0.76 at the top and 0.81 at the bottom, and iterating the levels restores part of the rest.", "Convergence: the first step is our DFT code's, extrapolated in its k-mesh and basis, with a remainder that is fitted to higher cutoffs in small cells. What the cycles add to it is VASP's, on 16 k-points with the screening cut off at 100 eV. The numerical error is about ±0.08 eV, its largest part from the first step's extrapolations.", "Spin–orbit coupling changes r²SCAN's gap by under 0.02 eV, which isn't included."], "on_the_method": {"caveats": ["The numerical error is about ±0.08 eV, its largest part from the first step's extrapolations."], "uncertainty_of_the_calculation": {"band gap": "0.08 eV"}}}, "run_times": {"this_calculation": ["Our DFT code, G₀W₀@r²SCAN quasiparticle energies with their ground state, 6 runs (14 atoms): from 5 s (4 k-points, 481 bands, 100 eV screening cutoff) to 37 s (4 k-points, 1,842 bands, 260 eV screening cutoff) on 4 vCPUs (AMD EPYC), summing to 1.7 min.", "Our DFT code, r²SCAN single point with band energies (14 atoms, 5×5×5 k-mesh, bands at 7 k-points): 4 s on 4 vCPUs (AMD EPYC).", "Our DFT code, r²SCAN+SOC single point with band energies (14 atoms, 5×5×5 k-mesh, with a search for the band edges over many further k-points): 9 s on 16 vCPUs (Intel Xeon)."]}}